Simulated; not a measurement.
{"fragment": "CH2CHCHCH2", "formula": "C4H6", "face": "Mo(110)", "about": "Part of a network of reactions for the thermal atomic layer deposition of Mo on itself. The slab was cut from the crystal at rev-vdW-DF2's lattice (a = 3.149 Å), and is 6.7 Å thick, with its lowest 50% of atoms held. In rev-vdW-DF2's tests of this slab with Cl, CO and an adatom, a finer k-mesh than the energies' moved an energy of adsorption by up to 0.03 eV (1.5%), a wider cell (where the site was the same) by 0.02 eV (0.8%), and more held layers by 0.02 eV (0.9%), where the percentages are of those energies' mean size. ", "method": "Plane-wave PAW DFT. rev-vdW-DF2 made the structures and vibrations, from starts that learned potentials proposed, and r²SCAN+rVV10, optB88-vdW and RPBE are single points on those structures. optB88-vdW is close kin to rev-vdW-DF2, so their agreement shows little, and RPBE has no dispersion, so it binds large fragments too weakly. A star marks what is adsorbed. Each fragment is alone in its cell on a clean face, where a film that grows is crowded and rough. Energies are electronic, with no zero-point energy unless they say so. The slab is Mo64, with its lowest 32 atoms held, in a cell of 1.12 nm² by 22.5 Å, with a dipole correction. Its k-mesh is 2×2 shifted for structures and 3×3 for energies, which are extrapolated from a Gaussian smearing of 0.2 eV. Each energy had a search for lower electronic states. rev-vdW-DF2's also tested for a magnet, and the other methods have spin only where it found one. Free molecules and solids were relaxed in rev-vdW-DF2 too, in cells and meshes of their own, and each method has one cutoff for them and the slab. Atoms count as bonded within 1.22 times the sum of their covalent radii plus 0.1 Å, and hollows of different stacking aren't told apart. Wavenumbers are with the slab held still, so by the reduced mass the stretch of a bond to one of its atoms is too low, by up to about half where that atom is much the lighter.", "search": "The learned potential PET-MAD relaxed 112 starts, which were made by docking it at random sites. It then tried 64 changes to the lowest. Another learned potential relaxed 144 more starts. DFT relaxed 5 of the proposed structures.", "known_errors": ["Against 9 binding energies of H, O and small molecules on Ru, Rh and Ir, derived from measurements, the mean absolute error was 0.33 eV (29% of the mean size) in rev-vdW-DF2, 0.49 (43%) in r²SCAN+rVV10, 0.33 (29%) in optB88-vdW and 0.29 (25%) in RPBE. In rev-vdW-DF2, all of them were too strong. RPBE's error is mostly that of NH₃ and two alkanes, which it binds too weakly or not at all. In rev-vdW-DF2, 7 differences between them of over 0.2 eV (0.61 on average) were 25% off, and 100% had the right sign. So rev-vdW-DF2 missed our pass mark (0.2 eV and 25%, with differences under 50% off and 85% right in sign). Trends between faces are barely tested. No measured case had a halogen, a precursor or a large ligand, or was on Mo or a compound.", "A random 75 early fragments were searched again, about three times as hard and from another seed. In rev-vdW-DF2 that found a state over 0.1 eV lower (3% of a mean formation energy) in 6 of them, by at most 0.8 eV. The larger ones among them had had about 50 to 65 starts on PET-MAD, where later ones have 112."], "first_starts_that_became_something_else_on_PET-MAD": {"CH2CHCH2CH*": 3}, "adsorption_energy_eV": {"reaction": "CH2CHCHCH2(g) → CH2CHCHCH2*", "rev-vdW-DF2": -2.9, "r²SCAN+rVV10": -3.27, "optB88-vdW": -2.67, "RPBE": -1.49, "range": "1.78 eV, 69% of their mean size (0.60 eV without RPBE)", "signs": "agree"}, "formation_energy_eV": {"reaction": "4 CH4(g) → CH2CHCHCH2* + 5 H2(g)", "rev-vdW-DF2": 1.87, "r²SCAN+rVV10": 2.08, "optB88-vdW": 2.03, "RPBE": 3.58, "range": "1.71 eV, 72% of their mean size (0.21 eV without RPBE)", "signs": "agree"}, "desorption": {"about": "Whole, by detailed balance with an ideal gas, assuming that every collision sticks with no barrier, on 15 sites a nm². It may react sooner. The adsorbate's atoms vibrate harmonically on a rigid slab, with imaginary modes and those under 50 cm⁻¹ raised to that, which understates the entropy of what is loosely bound.", "°C": [200, 300, 400], "rev-vdW-DF2_zero_point_change_on_adsorbing_eV": -0.1, "free_energy_of_adsorption_at_10_Pa_eV": {"rev-vdW-DF2": [-1.61, -1.31, -1.02], "r²SCAN+rVV10": [-1.98, -1.68, -1.39], "optB88-vdW": [-1.38, -1.09, -0.8], "RPBE": [-0.2, 0.09, 0.38]}, "log10_rate_constant_per_s": {"rev-vdW-DF2": [-13.1, -7.6, -3.7], "r²SCAN+rVV10": [-17.0, -10.8, -6.5], "optB88-vdW": [-10.7, -5.6, -2.0], "RPBE": [1.9, 4.8, 6.8], "range": [18.9, 15.6, 13.3], "range_without_RPBE": [6.3, 5.2, 4.5]}}, "in_rev-vdW-DF2": {"bonded": "C to 3 Mo; H to 1 Mo (×2); C to 1 Mo; C to 2 Mo (×2)", "bonds_to_the_slab_Å": {"C1–Mo(s)": [2.35, 2.44, 2.48], "H2–Mo(s)": [2.1], "C4–Mo(s)": [2.19], "C6–Mo(s)": [2.32, 2.4], "H7–Mo(s)": [2.0], "C8–Mo(s)": [2.25, 2.6]}, "own_bonds_Å": {"C1–H2": 1.15, "C1–C4": 1.48, "C4–C6": 1.44, "C6–H7": 1.16, "C6–C8": 1.49}, "bader_charge_e": -1.16, "bader_charges_e": {"C1": -0.41, "C4": -0.16, "C6": -0.3, "C8": -0.35}, "work_function_eV": {"clean": 4.84, "with_it": 4.28}, "d_band_centre_of_the_bonded_atoms_when_clean_eV": -0.21, "largest_move_of_a_slab_atom_Å": 0.13, "wavenumbers_cm-1": "167 185 214 309 355 369 413 450 487 508 658 713 865 950 973 1002 1053 1061 1106 1187 1246 1310 1319 1348 2288 2415 2734 2850 2949 3065", "poses_and_their_eV_above_it_on_the_structures_mesh": [["C to 3 Mo; H to 1 Mo (×2); C to 1 Mo; C to 2 Mo (×2)", 0.0], ["C to 3 Mo (×2); H to 1 Mo (×2); C to 1 Mo (×2)", 0.03], ["C to 2 Mo (×4); H to 1 Mo", 0.06], ["C to 2 Mo (×3); H to 1 Mo (×2); C to 3 Mo", 0.09], ["C to 2 Mo (×2); H to 1 Mo; C to 1 Mo; C to 3 Mo", 0.18]], "structure_Å": "C1 0.00 0.00 1.83; H2 -0.99 -0.54 2.04; H3 0.80 -0.58 2.35; C4 -0.05 1.42 2.25; H5 0.68 1.82 2.95; C6 -1.21 2.16 1.83; H7 -2.16 1.49 1.91; C8 -1.54 3.60 1.99; H9 -0.93 4.19 2.69; H10 -2.61 3.74 2.30; Mo(s) -1.41 -0.97 0.03; Mo(s) 1.33 -0.98 0.04; Mo(s) 0.34 1.56 0.10; Mo(s) -2.45 1.60 -0.06; Mo(s) -3.23 4.22 0.11; Mo(s) -0.54 4.15 0.04"}, "run_times": ["a search for a fragment's poses with the learned potential PET-MAD (74 atoms): 251 s on 16 vCPUs (AMD EPYC).", "relaxations with a learned potential, and not DFT (74 atoms): 14 s on one shared H100.", "rev-vdW-DF2 relaxation of a slab, 6 runs (64 to 74 atoms): 29 to 93 s each on 16 vCPUs (AMD EPYC).", "rev-vdW-DF2 single point on a slab, with a search for lower electronic states, 4 runs (64 to 74 atoms): 19 to 269 s each on 16 vCPUs (AMD EPYC).", "r²SCAN+rVV10 single point on a slab, with a search for lower electronic states, 2 runs (64 to 74 atoms): 123 to 130 s each on 16 vCPUs (AMD EPYC).", "optB88-vdW single point on a slab, with a search for lower electronic states, 2 runs (64 to 74 atoms): 37 to 70 s each on 16 vCPUs (AMD EPYC, Intel Xeon).", "RPBE single point on a slab, with a search for lower electronic states, 2 runs (64 to 74 atoms): 32 to 38 s each on 16 vCPUs (AMD EPYC).", "rev-vdW-DF2 force constants of an adsorbate by finite differences in the DFT code, 2 runs (74 atoms): 317 to 369 s each on 16 vCPUs (AMD EPYC)."]}